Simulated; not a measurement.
{"property": "binding of a point defect to a dislocation", "host": "SiC", "host_structure": "4H", "dislocation": "threading edge (a-type) dislocation", "burgers_vector": "1/3⟨11-20⟩, 3.08 Å long", "line": "[0001]", "glide_plane": "{1-100}", "form": "a bonding from a further search", "defect": "interstitial C", "series": ["Interstitials at the threading edge (a-type) dislocation in 4H-SiC, by defect", "Interstitial C at the dislocations of 4H-SiC, by dislocation"], "definition": "The defect's energy in the perfect crystal less that at its best place found at the core, each over the same cell without it, so that a positive value means attraction. The defect is defined by the atoms added and removed, and may take any shape. The main value has the Fermi level at the middle of each method's own gap, and on each side the charge that HSE06 makes stable there, among those found. The cores' own bands keep their filling.", "cell": "A periodic cell of 480 atoms, 10.1 Å long along the line, has two straight dislocations of opposite sign. Each lies 14 Å from the nearest other, and the cell was strained to cancel its mean stress, except along the line. One dislocation takes the defect.", "method": "Plane-wave PAW DFT in our DFT code, at 0 K, with no vibrations or spin–orbit coupling. Every run has a cutoff of 330 eV (the middle of its fade, and below the program's default for many elements) and Gaussian smearing of 0.01 eV. r²SCAN relaxed the structures, at its own lattice. The values in HSE06 and a dielectric-dependent r²SCAN hybrid (15.1% exact exchange, which is 1/ε∞ in r²SCAN) are single points on those. Each supercell's energy follows our DFT code's search for lower electronic states, magnetic ones included. The reference is a perfect supercell of 480 atoms with the same length along the line. Forces are under 0.02 eV/Å, at the k-point (¼, ¼, ¼). Charged cells have Kumagai and Oba's correction, with r²SCAN's static permittivity (a mean of 10.0), and the two cells are aligned by the potential at the atoms farthest from the cores. A charge counts only where our own test finds its carriers bound to the defect, and not spread through the cell or along a core. A carrier that only a hybrid's own relaxation would trap is missed.", "search": "At the core the learned potential PET-MAD made 96 relaxations, from unlike hollows and other places and from random leaps. At each charge of the main search another learned potential relaxed 76 starts. In 136 more in all, the interstitial had changed places with a near atom. DFT relaxed 12 structures: the lowest of those, and at other charges its own lowest and some with a bond opened. The perfect crystal was searched likewise, with 22 in DFT.", "known_errors": "This kind of calculation missed its small check against measurements. In Si, r²SCAN binds neutral O 44% and neutral B 90% more strongly than measured, and neutral Au 53% more weakly, though measurements average over sites. A weaker check of sites, mostly against images of nitride alloys, passed with 9 of 10: in eight cases in GaN, AlN and diamond (four from one experiment) r²SCAN puts the solute on the observed side of the core, as its size alone would, and in GaN it picks the dislocation that gathers more Al, but not the one that gathers more Mg. Binding energies in other hosts, and the charge levels, are unchecked. In 15 repeats, a cell with 1.8 times the atoms changed r²SCAN's binding by 0.025 eV (3%) on average, and by up to 0.08 eV (20%) for a charged dopant in GaAs. In 5, a longer line changed it by 0.016 eV (1%) on average. In 29 random cases, two searches from different seeds, one twice as wide and neither with exchanges of atoms, gave main values within 0.05 eV in 25. For a vacancy and an interstitial in SiC they differed by 0.6 and 0.7 eV (19 and 66%). In 6 cases the energy at some charge differed by over 0.1 eV, so the other charges and the levels are less sure. On 67 bindings in 14 semiconductors, r²SCAN in VASP differed by 0.024 eV (2%) on average, and at most by 0.18 eV (43%), for Cu in InP. That leaves out five in which VASP ended in another spin state, and those in which it gave no value. In 58 tests of r²SCAN, PBEsol and RPBE on small cells, these settings gave forces within 0.5% of those at 600 eV with the default cores.", "doubts": ["Some of these results are doubtful; see the notes after them."], "charge": {"at_the_core": 0, "in_the_perfect_crystal": 0}, "binding_energy_eV": {"r²SCAN": 8.37, "HSE06": 8.64, "dielectric-dependent r²SCAN hybrid": 8.42}, "agreement": "All find attraction. They span 0.27 eV, or 3% of their mean size.", "by_charge": {"+2": {"r²SCAN at the core": "leaves holes in a band", "r²SCAN in the perfect crystal": "2 C at 0.58–0.68 Å from the defect's middle, 0.0 μB"}, "+1": {"r²SCAN at the core": "a central C with 2 C + 1 Si at 1.45–1.99 Å, 1.0 μB", "r²SCAN in the perfect crystal": "2 C + 2 Si at 0.46–2.03 Å from the defect's middle, 1.0 μB", "binding_eV": {"r²SCAN": 8.01, "HSE06": 8.24}}, "0": {"r²SCAN at the core": "a central C with 2 C + 1 Si at 1.46–1.94 Å, 0.0 μB", "r²SCAN in the perfect crystal": "2 C + 2 Si at 0.61–2.07 Å from the defect's middle, 2.0 μB", "binding_eV": {"r²SCAN": 8.37, "HSE06": 8.64}}, "−1": {"r²SCAN at the core": "a central C with 2 C + 1 Si at 1.51–1.89 Å, 1.0 μB, but not stable while the clean core is neutral, so the core itself may hold these carriers", "r²SCAN in the perfect crystal": "a central C with 1 C + 3 Si at 1.44–2.03 Å, 1.0 μB"}, "−2": {"r²SCAN at the core": "changes the other dislocation's bonds, probably by passing carriers to it", "r²SCAN in the perfect crystal": "a central C with 1 C + 3 Si at 1.48–1.99 Å, 0.0 μB"}}, "charge_levels": {"about": "Transitions between the charges that count, in eV above the perfect crystal's valence edge, so with no shallow, hydrogen-like ones. HSE06 has only the charges that r²SCAN makes stable in or near its gap, at the core or in the crystal. The core's are given only within the window in which the clean core stays neutral, as judged by the clean array's bands and by opening or forming a bond to trap two carriers, with like trials of one. Here it's narrowed by a deeper trap, which separate runs found by relaxing a guest's charged form without the guest.", "r²SCAN": {"crystal's_gap": 2.61, "in_the_perfect_crystal": {"+2/+1": 0.62, "+1/0": 1.12, "0/−1": 2.22, "−1/−2": 2.35}, "window": [0.69, 1.22], "at_the_core": {"+1/0": 0.76}, "binding_eV_with_the_Fermi_level_at_the_window's_ends": [8.01, 8.37]}, "HSE06": {"crystal's_gap": 3.14, "in_the_perfect_crystal": {"+2/+1": 0.97, "+1/0": 1.51, "0/−1": 2.58, "−1/−2": 2.72}, "window": [0.97, 1.71], "at_the_core": {"+1/0": 1.11}, "binding_eV_with_the_Fermi_level_at_the_window's_ends": [8.24, 8.64]}}, "by_place": {"about": "r²SCAN's binding at each unlike place that it relaxed, with the charge 0 there and in the perfect crystal.", "columns": ["x from the core's middle (Å)", "y", "the clean site's volume (% over the crystal's)", "nearest atoms", "binding (eV)"], "rows": [[-0.1, 0.3, 20.2, "a central C with 2 C + 1 Si at 1.46–1.94 Å, with 0 μB, for 2 in the crystal", 8.37], [-0.4, 0.2, 12.1, "a central C with 1 C + 2 Si at 1.49–1.88 Å", 7.11]]}, "structures_in_r²SCAN": {"about": "Of the main states. Atoms are given in Å from the middle of the defect, with z along the line, and at the core y normal to {1-100}. The crystal's nearest neighbours are 1.89 Å apart. An interstitial's clean site is the six nearest atoms of the clean cell.", "clean_core": {"period_ang": 10.08, "in_10.08_ang_of_line": {"rings_of_3_4_5_or_7_atoms": {"4": 1, "5": 2, "7": 2}, "atoms_without_their_four_usual_neighbours": {"C bonded to 1 C and 3 Si": 2, "C bonded to 3 Si": 3, "Si bonded to 3 C": 3, "Si bonded to 3 C and 1 Si": 2}}, "shortest_and_longest_bonds_ang": {"Si–C": [1.74, 2.07], "Si–Si": [2.21, 2.21], "C–C": [1.63, 1.63]}, "least_and_greatest_bond_angle_deg": [81, 135]}, "at_the_core": {"ang_from_the_core's_middle": 0.3, "side": "level with its middle", "clean_site's_Voronoi_volume_percent_over_the_crystal's": 20.2, "electron's_potential_energy_at_the_clean_site_over_the_far_atoms'_eV": 0.14, "nearest_atoms": "a central C with 2 C + 1 Si at 1.46–1.94 Å", "host_atoms_that_moved_over_0.3_bonds": 0, "moment_added_to_the_cell_muB": 0.0, "atoms": ["C 0.00 0.00 0.00", "C 0.99 -1.04 -0.24", "C 0.33 1.41 -0.28", "Si -1.90 -0.15 0.37", "Si 1.07 -0.92 -2.22", "Si 0.40 1.41 -2.24", "Si -1.06 2.49 0.34", "Si 2.82 -0.34 0.31", "C -2.45 1.51 -0.28", "C -1.90 -0.34 2.25", "Si 0.62 -2.92 0.35", "Si 1.84 2.37 0.32", "Si -0.68 0.83 2.88", "Si 1.56 0.78 2.85", "C -1.90 -0.19 -2.78"]}, "in_the_perfect_crystal": {"nearest_atoms": "2 C + 2 Si at 0.61–2.07 Å from the defect's middle", "host_atoms_that_moved_over_0.3_bonds": 1, "moment_added_to_the_cell_muB": 2.0, "relaxation_volume_from_the_cell's_pressure_ang3": 13.3, "atoms": ["C 0.00 -0.52 0.32", "C 0.00 0.64 -0.39", "Si -1.66 -1.00 0.73", "Si 1.66 -1.00 0.73", "Si 0.00 0.21 -2.12", "Si 0.00 2.13 0.58", "C -3.05 0.07 0.01", "C 3.05 0.07 0.01", "C -1.53 -0.80 -2.55", "C 1.53 -0.80 -2.55", "C 0.00 1.87 2.45", "C -1.59 -2.70 0.00", "C 1.59 -2.70 0.00", "C 1.58 -0.85 2.58", "C -1.58 -0.85 2.59", "C -1.58 2.87 -0.04", "C 1.58 2.87 -0.04", "C 0.00 1.98 -2.68"]}}, "notes_on_the_results": {"doubts": ["In r²SCAN the clean cell would itself take up charge at that Fermi level, so the neutral line isn't the true reference there.", "The cell's two cores are bonded differently, and the defect's has more dangling bonds than the other, so a better rebuilt core would probably bind less."]}, "run_times": ["r²SCAN relaxation of the host alone in the dipole's cell, with a search for lower electronic states, in our DFT code (480 atoms): 604 s on 16 vCPUs (AMD EPYC).", "a search of a defect's sites and shapes, with the learned potential PET-MAD, 2 runs (480 atoms): 583 to 741 s each on 16 vCPUs (AMD EPYC).", "r²SCAN relaxation of the defect in the dipole's cell, with a search for lower electronic states, in our DFT code, 12 runs (481 atoms): 20 to 84 s each on one H100.", "relaxations with a learned potential, and not DFT, 18 runs (481 atoms): 10 to 26 s each on one shared H100.", "HSE06 single point of the defect in the dipole's cell, with a search for lower electronic states, in our DFT code, 3 runs (481 atoms): 24 to 25 s each on one H100.", "HSE06 single point of the host alone in the dipole's cell, with a search for lower electronic states, in our DFT code (480 atoms): 24 s on one H200.", "r²SCAN relaxation of carriers that the clean core traps, in the dipole's cell, with a search for lower electronic states, in our DFT code, 13 runs (480 atoms): 650 to 3,974 s each on 16 vCPUs (AMD EPYC, Intel Xeon).", "HSE06 single point of carriers that the clean core traps, in the dipole's cell, with a search for lower electronic states, in our DFT code, 2 runs (480 atoms): 26 to 27 s each on one H200.", "HSE06 single point of carriers that the clean core traps, in the dipole's cell, with a search for lower electronic states, in our DFT code, 4 runs (480 atoms): 965 to 1,802 s each on 16 vCPUs (AMD EPYC, AMD EPYC 9755, Intel Xeon).", "r²SCAN relaxation of the host after the guest has left, in the dipole's cell, with a search for lower electronic states, in our DFT code (480 atoms): 831 s on 16 vCPUs (Intel Xeon).", "dielectric-dependent r²SCAN hybrid single point of the defect in the dipole's cell, with a search for lower electronic states, in our DFT code (481 atoms): 32 s on one H100.", "dielectric-dependent r²SCAN hybrid single point of the host alone in the dipole's cell, with a search for lower electronic states, in our DFT code (480 atoms): 31 s on one H200.", "r²SCAN relaxation of the host alone in the perfect supercell, with a search for lower electronic states, in our DFT code (480 atoms): 204 s on 16 vCPUs (AMD EPYC).", "r²SCAN relaxation of the defect in the perfect supercell, with a search for lower electronic states, in our DFT code, 22 runs (481 atoms): 16 to 77 s each on one H100.", "HSE06 single point of the defect in the perfect supercell, with a search for lower electronic states, in our DFT code, 5 runs (481 atoms): 23 to 29 s each on one H100.", "HSE06 single point of the host alone in the perfect supercell, with a search for lower electronic states, in our DFT code (480 atoms): 27 s on one H100.", "dielectric-dependent r²SCAN hybrid single point of the defect in the perfect supercell, with a search for lower electronic states, in our DFT code (481 atoms): 29 s on one H100.", "dielectric-dependent r²SCAN hybrid single point of the host alone in the perfect supercell, with a search for lower electronic states, in our DFT code (480 atoms): 33 s on one H100."]}